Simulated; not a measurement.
{"property": "capture of carriers at a defect's level", "host": "Hf₀.₅Zr₀.₅O₂ in hafnia's polar orthorhombic form, with Hf and Zr in alternate (001) planes", "formula": "HfZrO4", "space_group": "Pc", "defect": "F on a site of O next to Ta on a site of Hf", "symbol": "F_O–Ta_Hf", "level": "(+1/0)", "lies_on": "site 2 of O's 4 kinds (2 Hf and 1 Zr at a mean 2.11 Å in the crystal)", "series": ["Capture at the levels of F_O–Ta_Hf in Hf₀.₅Zr₀.₅O₂ in hafnia's polar orthorhombic form, with Hf and Zr in alternate (001) planes", "Capture at the (+1/0) level of F_O in Hf₀.₅Zr₀.₅O₂ in hafnia's polar orthorhombic form, with Hf and Zr in alternate (001) planes, alone and with a neighbouring defect", "Capture at the (+1/0) level of Ta_Hf in Hf₀.₅Zr₀.₅O₂ in hafnia's polar orthorhombic form, with Hf and Zr in alternate (001) planes, alone and with a neighbouring defect"], "method": "Every value is calculated by DFT, and not measured, in our plane-wave PAW DFT code. Each is under its method's name: the screened hybrid HSE06; DD-r²SCAN, which is r²SCAN with a share of 1/ε∞ = 0.205 of unscreened exact exchange; the middle-range hybrid HISS; or plain r²SCAN, whose gap is too narrow. The cell has 144 sites, on r²SCAN's lattice, with one mean-value k-point and smooth cutoffs centred on 510 eV (HSE06 and HISS) and 570 eV (DD-r²SCAN and r²SCAN). Each charge's start came from a search of many sites, shapes and spins in r²SCAN and HSE06, on an earlier build. HSE06 relaxed those starts. To find two states that a downhill path joins, one charge's structure is then given the other charge and relaxed. Each method relaxed both states at those spins, and followed each along the line through the minima, with closed shells kept unpolarised. Lower electronic states were searched for at both minima's structures, and not at the other points. The points take a looser SCF tolerance than the default, which moved a test's energy by under 0.2 meV. Where the carrier leaves its orbital on the defect, the difference of the two curves is extended as a straight line. Levels have Kumagai and Oba's correction (Phys. Rev. B 89, 195205), and count from that method's own band edges. The ions beyond the cell are added, as a second vibration that a point charge displaces, to the relaxation energies, Huang–Rhys factors, light, barriers and cross-sections. Cross-sections follow Alkauskas, Yan and Van de Walle (Phys. Rev. B 90, 075202), on each method's anharmonic curves. All take HSE06's electron–phonon coupling with the bands within 26 meV of the edge, uncorrected for the cell's charge, and a point charge's Sommerfeld factor at HSE06's harmonic mean mass. That analysis is by our own code. There is no spin–orbit coupling, dispersion term, vibrational entropy or narrowing of the gap by vibrations.", "lab_check": {"result": "This kind missed most of the marks that were set before it was compared with measurements. Only its levels passed. The figures are HSE06's, mostly for Si, Ge and GaN, and no gate oxide or silicon nitride was checked.", "levels": "Passed in HSE06 and DD-r²SCAN, and missed in the other two. 55 of 57 were found, and missed by 0.13 eV on average (10% of the gap), and by up to 0.67. DD-r²SCAN's missed by 0.13, HISS's by 0.18 and r²SCAN's by 0.28. Differences within a host missed by 0.14 eV, which is 90% of their mean size, though those over 0.2 eV had the right sign in 93% of pairs. The only three in oxides (Ga₂O₃ and ZnO) were all about 0.4 eV too shallow (34 to 71% of their depth). HSE06's gaps of GaN and AlN are 8% too narrow, and the other hybrids' 5 to 16% too wide. Oxides' gaps may be further off.", "relaxation_energies": "Missed. 20 were too large by 0.17 eV on average (53% of the measured mean), as an offset and not a factor, and the other hybrids' were larger still. In GaN about 0.07 eV of that comes from how the measured ones are defined. Changes within a host were good to 28%, and those over 0.1 eV had the right sign in 96% of pairs. Ten phonon energies were 37% too low, largely as they leave out the ions beyond the cell.", "light": "Missed. All 16 energies were too low, by 0.45 eV on average (17%; DD-r²SCAN's missed by 12% and HISS's by 11%) and by up to 1.3 in ZnO, though changes over 0.2 eV within a host all had the right sign. Ten widths in GaN were within 11% on average, but their order was unreliable.", "cross_sections": "Missed badly. 30 of 44 got a value. The 16 that release under three times their relaxation energy were off by a median factor of 10, and by up to 10⁵. The other 14 were off by a median factor of about 6,000, and by up to 10¹⁰ or more, nearly all too low, as were all 7 at attractive centres.", "barriers": "Missed. The cross-sections' own had a value for only 11, which missed by 0.02 eV on average, or as much as their size. Of the 16 classical barriers on the curves, 8 were under 0.1 eV, and the rest were 0.12 to 2.3 eV. So a high barrier or a small cross-section here doesn't show that the real capture is slow."}, "known_error": "A random sample, of 69 levels of 25 defects, was repeated in HSE06 in a cell about twice as large, at one k-point. In gaps over 2 eV the levels moved by 0.3% of the gap on average, the relaxation energies by 1.5% of their mean and the barriers by 5% of theirs. In narrower gaps those were 1.3%, 7% and 27%, the last mostly in a few cases. Cross-sections typically moved under twofold, but at worst by over 10⁵ (in Ge). By the later, fuller set of those repeats, about one in nine distances between the minima, and one in seven Huang–Rhys factors, moved by 10% or more. Searching 26 crossings in all coordinates changed their barriers by about 20% of their mean, and lowered 5 by over 0.1 eV. In a small cell, VASP's HSE06 repeated 172 sums of the two relaxation energies to 0.3% of their mean in the wider gaps, and to 0.5% in the narrower. In one more it ended in another electronic state, and was 55% higher. A barrier that rests on an extended curve is rough. Searching 61 defects again, with three times the random moves, found a lower state at 7 of their 183 stable charges (4%).", "definitions": "Q is the mass-weighted distance along the straight line from the higher charge's minimum (x = 0) to the lower's (x = 1). A charge's relaxation energy is its energy at the other's structure above its own minimum. Its phonon energy is from the cell's curvature along Q about that minimum, and its Huang–Rhys factor counts the phonons in its relaxation. A barrier on the curves is the least classical energy at which the two states meet, with the carrier at its band's edge. Tunnelling or a crossing off the line can make a real activation energy far lower, and a repulsive centre's field adds to it. Marcus's is (released − λ)²/4λ, for the mean relaxation energy λ, where the two are within twofold. A capture is inverted if it releases more than the final charge's relaxation energy. Light's energies are vertical ones, between the level and that band's edge. They're given where they lie in the gap and both charges keep the carrier on the defect, and don't show that it glows. A width is at half height, for a Gaussian. It takes one vibration along the line for all those in the cell, and so is narrower than they would give wherever soft and stiff ones both take part. A cross-section is for direct capture by many phonons alone, into one final structure, and is the coefficient over √(3kT/m), with the density-of-states mass. It leaves out capture through excited or hydrogen-like states, other vibrations, Auger capture and light, so a real one can be far larger. The carrier is taken to be in its band, though many oxides trap holes by themselves. A host's atom between the sites, with an empty site beside it, has sometimes just swung aside by about 1 Å, with its bonds whole. A small v is a vacancy.", "notes_with_values_in_HSE06_unless_they_name_another_method": ["In this host HSE06 traps a hole with no defect, about 0.35 eV from its band's edge. So a defect binds one only by as much as its level is deeper than that.", "Some of these results are doubtful; see the notes after them."], "band_gap_eV": {"HSE06": 5.62, "DD-r²SCAN": 6.33, "HISS": 6.49, "r²SCAN": 4.47}, "level_above_valence_band_eV": {"HSE06": 4.92, "DD-r²SCAN": 5.39, "HISS": 5.76, "r²SCAN": 4.1}, "distance_between_the_minima_u½Å": {"HSE06": 5.74, "DD-r²SCAN": 5.85, "HISS": 5.81, "r²SCAN": 5.6}, "longest_move_of_an_atom_Å": {"HSE06": 0.36, "DD-r²SCAN": 0.37, "HISS": 0.37, "r²SCAN": 0.35}, "part_of_each_relaxation_energy_from_ions_beyond_the_cell_eV": 0.29, "states": [{"charge": 1, "net_spin_μB": 1, "structure_in_HSE06": "One Ta lies on a 7-fold site of Hf, with 6 O at 2.02 to 2.24 Å and 1 F at 2.13 Å. One F lies on a 3-fold site of O, with 1 Ta at 2.13 Å, 1 Hf at 2.30 Å, 1 Zr at 2.32 Å and 8 O at 2.50 to 2.87 Å. Those two atoms are 2.13 Å apart.", "relaxation_energy_eV": {"HSE06": 1.42, "DD-r²SCAN": 1.5, "HISS": 1.65, "r²SCAN": 1.26}, "phonon_energy_meV": {"HSE06": 23, "DD-r²SCAN": 24, "HISS": 25, "r²SCAN": 23}, "Huang_Rhys_factor": {"HSE06": 52.0, "DD-r²SCAN": 54.0, "HISS": 58.0, "r²SCAN": 46.0}}, {"charge": 0, "net_spin_μB": 0, "structure_in_HSE06": "One Ta lies 0.49 Å from a 7-fold site of Hf, with 5 O at 1.97 to 2.17 Å, 1 F at 2.24 Å and 1 Zr at 2.89 Å. One F lies on a 3-fold site of O, with 1 Ta at 2.24 Å, 1 Hf at 2.29 Å, 1 Zr at 2.37 Å and 8 O at 2.51 to 2.95 Å. Those two atoms are 2.24 Å apart.", "relaxation_energy_eV": {"HSE06": 1.09, "DD-r²SCAN": 1.2, "HISS": 1.15, "r²SCAN": 0.83}, "phonon_energy_meV": {"HSE06": 24, "DD-r²SCAN": 24, "HISS": 25, "r²SCAN": 22}, "Huang_Rhys_factor": {"HSE06": 38.0, "DD-r²SCAN": 41.0, "HISS": 39.0, "r²SCAN": 28.0}}], "electron_capture": {"reaction": "F_O–Ta_Hf(+1) + e⁻ → F_O–Ta_Hf(0)", "centre": "attractive", "energy_released_eV": {"HSE06": 0.7, "DD-r²SCAN": 0.94, "HISS": 0.73, "r²SCAN": 0.37}, "barrier_on_the_curves_eV": {"DD-r²SCAN": 0.04}, "Marcus's_barrier_eV": {"HSE06": 0.06, "DD-r²SCAN": 0.03, "HISS": 0.08, "r²SCAN": 0.11}, "absorbed_light_that_frees_the_carrier_eV": {"HSE06": 2.11, "DD-r²SCAN": 2.44, "HISS": 2.38, "r²SCAN": 1.63}, "doubts_on_the_cross_section": "A value over 2.4e-14 cm² passes what s-wave scattering allows at 300 K, so it only shows that the capture is very fast.", "direct_multiphonon_cross_section_at_300_K_cm²": {"HSE06": 3.9e-14, "DD-r²SCAN": 3.5e-13, "HISS": 2.5e-14, "r²SCAN": 5.7e-15}, "its_range_among_the_hybrids_in_decades": 1.1, "in_HSE06": {"coupling_eV_per_u½Å": 0.027, "coupling_taken_at": "F_O–Ta_Hf(0)", "Sommerfeld_factor_at_300_K": 9.2, "coefficient_at_300_K_cm³_per_s": 3.4e-07, "cross_section_cm²": {"150 K": 2.1e-14, "450 K": 5.4e-14}, "its_activation_energy_near_300_K_eV": 0.02}}, "hole_capture": {"reaction": "F_O–Ta_Hf(0) + h⁺ → F_O–Ta_Hf(+1)", "centre": "neutral", "energy_released_eV": {"HSE06": 4.92, "DD-r²SCAN": 5.39, "HISS": 5.76, "r²SCAN": 4.1}, "barrier_on_the_curves_eV": {"HSE06": "over 2.5", "DD-r²SCAN": "over 2.5", "HISS": "over 2.5", "r²SCAN": "over 2.5"}, "Marcus's_barrier_eV": {"HSE06": "over 2.5", "DD-r²SCAN": "over 2.5", "HISS": "over 2.5", "r²SCAN": 2.22}, "emitted_light_eV": {"HSE06": 3.51, "DD-r²SCAN": 3.9, "HISS": 4.11, "r²SCAN": 2.84}, "its_width_at_0_K_eV": {"HSE06": 0.47, "DD-r²SCAN": 0.47, "HISS": 0.49, "r²SCAN": 0.46}, "doubts_on_the_cross_section": "In HSE06 the capture releases over three times its relaxation energy, where one vibration gives far too little, and other routes usually take over. The coupling along the line is very weak, as it is where symmetry forbids it, so other vibrations, or a band just past the edge, may carry the capture.", "direct_multiphonon_cross_section_at_300_K_cm²": {"HSE06": "under 1e-24", "DD-r²SCAN": "under 1e-24", "HISS": "under 1e-24", "r²SCAN": "under 1e-24"}, "in_HSE06": {"coupling_eV_per_u½Å": 0.0003, "coupling_taken_at": "F_O–Ta_Hf(0)", "Sommerfeld_factor_at_300_K": 1.0}}, "agreement_between_methods": {"the_level_lies": {"in the gap's upper half": "HSE06, DD-r²SCAN, HISS and r²SCAN"}, "the_lower_barrier_on_the_curves_is": {"the electron's": "HSE06, DD-r²SCAN, HISS and r²SCAN"}, "the_electron's_capture_is": {"not inverted": "HSE06, DD-r²SCAN, HISS and r²SCAN"}, "the_hole's_capture_is": {"inverted": "HSE06, DD-r²SCAN, HISS and r²SCAN"}, "range_of_λ_among_the_hybrids_as_percent_of_its_mean": 11}, "atoms_in_HSE06": {"orbital_that_takes_the_carrier": "By Löwdin's projections at x = 0.5 and one k-point, which can make like atoms differ, it has 52% on Ta1 (mostly d) and 17% on Zr3 (mostly d), and 4% on the half of the atoms that is furthest from the defect.", "bonds_and_near_distances_that_change_most_Å_from_+1_to_0": ["O6–Ta1 2.240 → 2.878", "Zr3–Ta1 3.324 → 2.894", "Zr4–O4 2.256 → 2.114", "Zr5–O6 2.262 → 2.141", "Hf2–O6 2.156 → 2.046", "Zr2–O6 2.156 → 2.046"], "columns": "atom | place at x = 0, in Å from the defect's middle | move to x = 1, in Å | moments at x = 0 and 1, in μB | Bader charges likewise", "nearest_atoms": ["Ta1 | 0.48 -0.87 0.38 | 0.31 0.05 0.18 | 0.72 0.00 | 2.70 2.39", "F1 | -0.48 0.87 -0.38 | 0.03 -0.04 0.09 | 0.02 0.00 | -0.82 -0.83", "O1 | 0.89 0.21 2.04 | -0.06 0.03 0.18 | 0.00 0.00 | -1.35 -1.34", "O2 | 1.44 -2.13 -0.93 | 0.03 0.05 0.06 | 0.02 0.00 | -1.36 -1.39", "O3 | -0.98 -1.75 1.61 | 0.05 0.01 -0.09 | 0.03 0.00 | -1.37 -1.38", "O4 | 1.63 -2.16 1.60 | -0.07 -0.21 0.07 | 0.04 0.00 | -1.37 -1.36", "O5 | 2.07 0.26 -0.43 | -0.06 0.14 -0.12 | 0.03 0.00 | -1.36 -1.36", "O6 | -1.13 -1.70 -0.93 | -0.19 -0.18 -0.15 | 0.01 0.00 | -1.38 -1.35", "Hf1 | -2.34 1.99 0.36 | 0.01 -0.03 0.00 | 0.00 0.00 | 2.79 2.78", "Zr1 | 0.09 2.00 -2.33 | 0.01 -0.04 0.02 | 0.00 0.00 | 2.74 2.74", "O7 | -1.22 3.19 -0.96 | 0.00 -0.03 0.01 | 0.00 0.00 | -1.39 -1.39", "O8 | -3.10 0.28 -0.41 | 0.00 -0.01 0.00 | 0.00 0.00 | -1.37 -1.38", "Zr2 | -2.56 -0.75 -2.23 | -0.02 -0.02 -0.01 | 0.01 0.00 | 2.74 2.73", "Zr3 | 2.70 -0.75 2.86 | -0.05 -0.02 -0.08 | 0.02 0.00 | 2.74 2.49", "Zr4 | 0.04 -3.14 2.88 | -0.04 -0.01 -0.01 | 0.02 0.00 | 2.74 2.73", "Zr5 | 0.06 -3.12 -2.22 | -0.04 0.02 0.02 | 0.01 0.00 | 2.74 2.75", "Hf2 | -2.22 -3.09 0.31 | -0.03 0.00 -0.02 | 0.01 0.00 | 2.78 2.78"]}, "curves_in_HSE06": {"columns": "x | Q in u½Å | the cell's energy in eV above its own minimum, of F_O–Ta_Hf(+1) | of F_O–Ta_Hf(0). Brackets mark a point that the curve leaves out, as one charge's electrons are changing their state there or before it, and a dash one that wasn't obtained.", "points": ["-0.80 | -4.60 | 2.669 | –", "-0.64 | -3.65 | 1.452 | –", "-0.45 | -2.60 | 0.633 | (1.488)", "-0.30 | -1.75 | 0.255 | 1.139", "0.00 | 0.00 | 0.000 | 0.805", "0.25 | 1.43 | 0.108 | 0.636", "0.50 | 2.87 | 0.336 | 0.378", "0.75 | 4.30 | 0.646 | 0.118", "1.00 | 5.74 | 1.129 | 0.000", "1.29 | 7.38 | 2.014 | 0.205", "1.48 | 8.49 | 2.863 | 0.621", "1.70 | 9.76 | 4.109 | 1.419", "1.92 | 11.04 | 5.691 | 2.620"]}, "host_crystal": {"primitive_cell_Å": ["0.0000 5.0511 0.0000", "-0.0077 0.0000 5.0781", "5.2654 0.0000 -0.0080"], "supercell_matrix": [[-2, 1, -1], [1, -2, -1], [-1, -2, 1]], "nearest_image_Å": 12.5, "means_over_directions_in_r²SCAN": {"optical_permittivity": 4.88, "static_permittivity": 23.6, "mean_longitudinal_optical_phonon_meV": 83}, "masses_of_one_band_and_valley_in_HSE06": {"electron": {"density_of_states": 1.8, "harmonic_mean": 1.8}, "hole": {"density_of_states": 2.5, "harmonic_mean": 1.7}}}, "notes_on_the_results": {"notes_with_values_in_HSE06_unless_they_name_another_method": ["F_O–Ta_Hf(0) is never the lowest charge (a negative U), by at least 0.02 eV: +1 and -2 are equal at 4.90 eV from the valence band's edge, though their lowest states and its own aren't all on one kind of site.", "In the search for starts F_O–Ta_Hf(0) had another spin within 0.1 eV, so its spin is undecided.", "At the other charge's structure F_O–Ta_Hf(0) has a lower electronic state than the one whose values are given: by 0.48 eV in HSE06 (net spin 2 μB), 0.68 eV in DD-r²SCAN (net spin 2 μB), 0.62 eV in HISS (net spin 2 μB) and 0.40 eV in r²SCAN (net spin 2 μB).", "In the search for starts this pair at +1 lay above its separated parts at every Fermi level, so there it isn't bound, and would last only while they can't move."]}, "run_times": ["HSE06 relaxation and search for lower electronic states in our DFT code, 3 runs (144 atoms): 49 to 69 s each on one H100.", "HSE06 in our DFT code: both charges' relaxations, the points of both curves, and the searches for lower electronic states (144 atoms): 353 s on one H100.", "HSE06 relaxation of the perfect supercell, and band edges in the primitive cell, in our DFT code (144 atoms): 24 s on one H200.", "HSE06 electron–phonon couplings with the band edges in our DFT code (144 atoms): 78 s on one H100.", "DD-r²SCAN in our DFT code: both charges' relaxations, the points of both curves, and the searches for lower electronic states (144 atoms): 442 s on one H100.", "DD-r²SCAN relaxation of the perfect supercell, and band edges in the primitive cell, in our DFT code (144 atoms): 31 s on one H200.", "HISS in our DFT code: both charges' relaxations, the points of both curves, and the searches for lower electronic states (144 atoms): 504 s on one H100.", "HISS relaxation of the perfect supercell, and band edges in the primitive cell, in our DFT code (144 atoms): 34 s on one H200.", "r²SCAN in our DFT code: both charges' relaxations, the points of both curves, and the searches for lower electronic states (144 atoms): 1,304 s on 32 vCPUs (Intel Xeon 6975P-C).", "r²SCAN relaxation of the perfect supercell, and band edges in the primitive cell, in our DFT code (144 atoms): 30 s on 32 vCPUs (AMD EPYC)."]}